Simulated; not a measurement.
{"formula": "RuVSe4", "space_group": "P1", "property": "band gap", "method": {"name": "HSE06, without phonons or spin–orbit coupling", "program": "dft", "known_error": "In our tests on 13 compounds of Ru, Rh or Os without moments, to which it gave under 2.3 eV, HSE06's gap was always wider than the measured one, by 0.35 eV on average."}, "notes": ["HSE06's band edges were sought on its k-mesh, at points where the ground state's bands lie at or near their edges, and where its own levels pointed to a narrower gap. So a place that symmetry doesn't fix is usually taken from those bands, and is only rough.", "Coordinates of k are in the reciprocal axes of the conventional cell."], "caution": "The crystal's structure or ground state is in some doubt; see the notes after the results.", "values": {"band_gap_eV": 0.22, "gap_type": "indirect", "valence_top_at": "near k = (−0.04, 0.16, 0.01)", "conduction_bottom_at": "zone-boundary point k = (0.5, 0, 0)", "least_direct_gap_eV": 0.48, "least_direct_gap_at": "Γ"}, "structure": {"cell": {"a": 5.867, "b": 6.633, "c": 6.88, "alpha": 104.23, "beta": 110.77, "gamma": 90.05}, "sites": [["Ru", "1a", 0, 0, 0], ["Ru", "1a", 0.0008, 0.5652, 0.0039], ["V", "1a", 0.4036, 0.2864, 0.0184], ["V", "1a", 0.4043, 0.7865, 0.018], ["Se", "1a", 0.0108, 0.2194, 0.7494], ["Se", "1a", 0.023, 0.7068, 0.7169], ["Se", "1a", 0.4109, 0.1045, 0.2868], ["Se", "1a", 0.4131, 0.606, 0.2882], ["Se", "1a", 0.5398, 0.9761, 0.7996], ["Se", "1a", 0.5416, 0.4862, 0.8012], ["Se", "1a", 0.8735, 0.8453, 0.2394], ["Se", "1a", 0.8816, 0.3324, 0.2032]], "relaxed_in": "r²SCAN+rVV10", "starting_structure": "a calculated one from the Alexandria database"}, "ground_state": {"method": "r²SCAN+rVV10", "program": "dft", "energy_above_hull_meV_per_atom": 46, "band_gap_eV": 0.0, "magnetic_order": "none"}, "notes_on_the_results": {"notes": ["The remaining notes are on the crystal's structure and ground state.", "The crystal's relaxation began in space group Cm with 6 atoms in the primitive cell, and didn't keep that symmetry."]}, "run_times": {"this_property": ["HSE06 single point with band energies, 2 runs (12 atoms, 64 k-points): 2.7 min (bands at 3 k-points) and 3.1 min (bands at 7 k-points) on 16 vCPUs (Intel Xeon).", "HSE06 single point (12 atoms, 64 k-points): 6.2 min on 16 vCPUs (Intel Xeon).", "Together these used 3.2 vCPU-hours."]}}